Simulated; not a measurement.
{"film": "amorphous In–Zn oxide (In:Zn = 1:5)", "defect": "one added H", "series": "Added H atoms in amorphous In–Zn oxide (In:Zn = 1:5), from site to site", "method": "Plane-wave PAW DFT in our DFT code, at the one k-point (¼, ¼, ¼) and at the film's own fixed lattice. r²SCAN found the structures, with the middle of a smooth cutoff at 330 eV in the searches and then at 540 eV. HSE06, DD-PBE0 and HISS are single points at those structures, at 510 eV. DD-PBE0 has 1/ε∞ = 0.253 of exact exchange, by the film's calculated ε∞, and HISS is a double range-separated hybrid. An even number of electrons was relaxed without spin, and then tested for a lower magnetic state in r²SCAN, but in the hybrids only at saddles with a narrow gap. \"HSE06, relaxed\" is no single point, but has each structure converged again in HSE06. At each charge DFT relaxed starting structures about the site, and for a full shell that stayed there a learned potential proposed more. The lowest form at the site was taken, which needn't be the lowest in the cell. Where hops were searched, it then settled, step by step, into any lower minimum that it reaches with its electrons kept, either over less than 0.2 eV or, if that minimum is no hop away, by a way no higher than its lowest hop. Values are for the settled form unless they say otherwise. H was searched throughout one sphere, of radius 3.5 Å about an O, so its forms lie at different places. At +1 it's a hydroxyl. At −1 it was searched as H⁻ on metal, and separately as a hydroxyl beside two electrons that metals trap within 4.2 Å of the H, and a level takes the lower of those in each method unless it says otherwise. That second search mostly began by drawing two metals together as the O between them made way. It had no learned potential, hops or settling, so how fast its form arises is unknown, and charge 0 wasn't started from it. A formation energy has the Fermi level at the conduction edge, counts O from ½O₂ and H from ½H₂ at rest, and has Kumagai and Oba's correction for a charge's images. A level (q/q′) is the Fermi level at which those charges tie. Levels are counted from the same method's conduction edge in the perfect cell, with its atoms at rest, so a negative one is in the gap and a positive one in the band. That edge is at Γ, from a 2×2×2 mesh. Electrons that spread over more than a quarter of the atoms are the band's, and give no value. Atoms' shares and charges, lengths and harmonic wavenumbers are r²SCAN's. A free energy adds the ideal gas and three modes for each atom that comes or goes, and no other change in the film's vibrations or edges. To see whether the glass itself had relaxed, each full shell's form was undone, with any missing O put back in the best of up to 25 holes. A form one hop away wasn't, and may include such a gain. It's the end of one of the lowest few hops, and others may end lower. In, Ga and Zn count as bonded to O within 2.65, 2.35 and 2.5 Å, and to H within 2.45, 2.2 and 2.25. A bond to O is broken or made if it passes that by 0.15 Å on both sides. Coordinates are in Å from the O, the vacant site, the H or the middle of two H.", "film's_making": "The film is modelled by 6 cubic, periodic and stoichiometric cells of 150 atoms, with no surface and no hydrogen of their own. A learned potential cooled each from a melt, at 30 K/ps from 1,900 to 700 K, at no pressure. Most compositions were cooled more slowly, but those like this one then tend to crystallise. 2 more of this film's cells were dropped for beginning to crystallise. r²SCAN relaxed the cells to zero pressure, though a cube keeps a shear stress of about 1 GPa, and aged them: it put a vacancy (neutral, and +2) or a proton at each O, or a hydride beside each metal atom, relaxed, undid that and relaxed again, and kept any form that was over 0.04 eV lower with no O–O or metal–metal bond. A wider search can still find lower ones. A sputtered or ALD film isn't made so, and its structure may differ.", "known_errors": "At 34 sites r²SCAN's search was repeated with twice the effort and another seed. Of their 60 forms, 49 kept their energy within 0.05 eV. Seven came out lower, by up to 0.4 eV (about 30% of r²SCAN's gap), and four higher, by up to 0.75. Forms in five compositions were relaxed again in cells eight times as large, in r²SCAN at the lower cutoff and with no new search. Some bare vacancies then gave their electrons to the band, and fell by 0.4 to 1.5 eV (30% of r²SCAN's gap or more), so the small cell can hold forms that a film wouldn't. They were all three neutral ones whose filled level lay within 0.3 eV of the conduction edge, three of 13 from there to 0.7, and seven of nine at +1 within 0.6, but none of 13 deeper forms. With electrons kept at the defect, 39 levels moved by 0.05 eV (root mean square; 4% of that gap), and 81 formation energies by 0.06, but 20 others, in which more than five atoms move over 0.5 Å, by 0.18 (15%). At the same structures, 16 r²SCAN levels differed in VASP by 0.04 eV, and 40 formation energies by 0.07 (root mean squares; 3 and 5% of the gap). From each method's conduction edge, 29 levels lay on average 0.57 eV higher in r²SCAN than in the RPA with G₀W₀'s edge, and 0.40 higher in HSE06 (19 and 14% of G₀W₀'s gap). DD-PBE0's and HISS's differed from the RPA's by 2 and 5% of it (root mean squares), though their gaps are 17% wider. Those tests were made before the hydroxyl was searched at −1. With about twice the starts its energy stayed within 0.05 eV at 17 of 24 sites, fell at six, by up to 0.3 eV (about 25% of r²SCAN's gap), and rose at one, by 0.4. A site then also starts from the whole cell's other minima, which lowered about one in eight, by a median of 0.3 eV and up to 1.2. Others may be missed by as much. In cells eight times as large, 20 forms with two electrons trapped beside one H were relaxed again too. Five of the nine whose filled level lay over r²SCAN's conduction edge or within 0.3 eV of it gave them to the band, but none of 11 deeper ones. With their electrons kept, their levels moved by 0.05 eV (root mean square; 3% of r²SCAN's gap). With the hydroxyl, 13 r²SCAN levels differed in VASP by 0.02 eV (2% of the gap), and 11 lay on average 0.57 eV over the RPA's, HSE06's 0.36 over, DD-PBE0's 0.04 under and HISS's 0.06 over (19, 12, 1 and 2% of G₀W₀'s gap). The correction for images puts its whole charge at the H, which by a model of two point charges lowers its level by about 0.02 eV.", "lab_check": "We found no measured thermodynamic level or formation energy of this defect in an amorphous film, so those and their trends with composition are unchecked. r²SCAN and HSE06 make H a shallow donor in crystalline ZnO, In₂O₃ and β-Ga₂O₃, as H or muonium is observed to be, while DD-PBE0 and HISS put its (+1/−1) level 0.3 eV under β-Ga₂O₃'s conduction edge. In dense amorphous InGaZnO₄ each method makes the lowest H⁺ stabler than the lowest H⁻ up to the conduction edge, in all eight cells, and in HSE06 no neutral atom was stable at any of 58 sites, as measured carriers and muons imply. A hydroxyl beside two trapped electrons, which was searched after that check, is stabler than the cell's lowest H⁺ at the edge in one of them in DD-PBE0 and HISS, and in none in r²SCAN or HSE06. With no bar set, H⁻'s filled level there (at the 50 or so sites where it stood out from the valence band) was on average 27% shallower in HSE06 than a measured state that grows with H but may be OH's, and 3 to 6% deeper in HISS and DD-PBE0. Five of hydrogen's harmonic wavenumbers in crystalline ZnO and In₂O₃ were 5.3% from measured ones in r²SCAN (root mean square, with the stretches' anharmonicity taken out), which just misses our bar of 5%. HSE06's gap of amorphous InGaZnO₄ is 21% under measured ones, and DD-PBE0's and HISS's are 8 to 9% over.", "cell": {"atoms": "In12 Zn60 O78", "side_Å": 12.29, "film's_density_g/cm³": 5.92}, "site": "cell 4, site 79, an O that was chosen at random, apart from its cell's others", "cell's_gap_eV": {"r²SCAN": 0.86, "HSE06": 1.97, "DD-PBE0": 2.69, "HISS": 2.86, "HSE06, relaxed": 2.02}, "calculated_static_permittivity_in_the_correction": 12.1, "charges": [{"charge": "+1", "starting_structures": "55, of which 12 went to another place or bonding", "hydrogen_is": "a hydroxyl", "hydrogen": [{"nearest_O_Å": 1.006, "next_O_Å": 1.57, "between_those_O_Å": 2.56, "nearest_O's_metals": "Zn at 1.97 Å (4 O), Zn at 2.01 Å (4 O), Zn at 2.06 Å (4 O)", "Bader_charge_e": 0.61}], "from_the_chosen_site_Å": 2.86, "film's_change": {"furthest_move": "O by 1.22 Å", "move_over_0.5_Å": "3 O, 1 In and 6 Zn", "bonds_broken": "1 In–O and 8 Zn–O", "bonds_made": "1 In–O and 5 Zn–O"}, "atoms_within_3.5_Å_xyz": "H 0.00 0.00 0.00; O -0.69 0.63 -0.37; O 1.29 -0.84 0.30; Zn 1.76 1.00 0.97; Zn -2.09 -0.75 -0.54; Zn 0.51 1.51 -1.80; Zn -1.16 1.98 1.05; Zn 1.54 -1.29 -1.62; Zn 0.47 -2.13 1.53; O -1.51 -2.03 0.86; O 0.54 2.03 2.08; O 2.10 2.04 -0.66; O -0.08 -0.86 2.96; O 1.05 -0.02 -3.03", "H's_wavenumbers_cm⁻¹": [2872, 1242, 1072], "formation_energy_eV": {"r²SCAN": -0.95, "HSE06": -0.8, "DD-PBE0": -0.5, "HISS": -0.63, "HSE06, relaxed": -0.78}, "of_which_the_images'_correction_in_r²SCAN_eV": 0.08}, {"charge": "0", "searched_without": "any start from the hydroxyl beside trapped electrons, which with one electron may be a form too, and the lowest", "starting_structures": "2, of which 1 trapped their charge elsewhere in the film and 1 gave electrons to the conduction band", "no_form": "r²SCAN found none here, and the hybrids weren't tried."}, {"charge": "−1", "searched_as": "H⁻ on metal", "starting_structures": "45, of which 5 went to another place or bonding and 9 gave electrons to the conduction band", "hydrogen_is": "H on metal", "hydrogen": [{"nearest_O_Å": 2.563, "its_metals": "Zn at 1.63 Å (3 O), In at 1.88 Å (5 O), Zn at 2.19 Å (4 O)", "Bader_charge_e": -0.45}], "from_the_chosen_site_Å": 2.66, "film's_change": {"furthest_move": "O by 1.20 Å", "move_over_0.5_Å": "4 O and 1 Zn", "bonds_broken": "3 Zn–O", "bonds_made": "2 Zn–O"}, "atoms_within_3.5_Å_xyz": "H 0.00 0.00 0.00; Zn 1.56 -0.06 -0.47; In -1.33 1.12 0.71; Zn -0.63 -1.92 -0.85; O 1.44 -1.99 -0.73; O -0.76 -2.19 1.23; O -0.82 -0.80 -2.43; O 0.45 2.38 1.23; O -1.11 2.28 -1.10; O -2.90 -0.35 -0.16; O -1.27 0.51 2.79; O 2.98 0.06 0.89; Zn 1.17 -2.71 1.09; O 2.34 1.28 -1.68; In -0.39 1.36 -2.82; Zn 2.23 1.62 1.75; Zn -0.74 -1.40 2.99", "H's_wavenumbers_cm⁻¹": [1750, 906, 513], "formation_energy_eV": {"r²SCAN": 0.82, "HSE06": 0.66, "DD-PBE0": 0.34, "HISS": 0.23, "HSE06, relaxed": 0.64}, "of_which_the_images'_correction_in_r²SCAN_eV": 0.08, "to_add_for_a_free_energy_eV": {"for its H, against 0.05 bar of H₂": {"100 °C": 0.31}}}, {"charge": "−1", "searched_as": "a hydroxyl beside two trapped electrons", "starting_structures": "95, of which 74 gave electrons to the conduction band, 3 trapped their charge elsewhere in the film and 6 went to another place or bonding", "hydrogen_is": "a hydroxyl", "hydrogen": [{"nearest_O_Å": 0.976, "next_O_Å": 1.94, "between_those_O_Å": 2.88, "nearest_O's_metals": "Zn at 2.06 Å (4 O), Zn at 2.14 Å (5 O), Zn at 2.15 Å (4 O)", "Bader_charge_e": 0.58}], "trapped_electrons": {"of_the_highest_filled_level": "Zn with 3 O has 17% (and gains 0.42 e), In with 4 O has 17% (and gains 0.55 e)", "closest_of_those_metals": "Zn–In at 2.74 Å, against 3.35 in the perfect film"}, "from_the_chosen_site_Å": 0.92, "film's_change": {"furthest_move": "O by 1.45 Å", "move_over_0.5_Å": "4 O, 2 Zn and 1 In", "bonds_broken": "1 In–O and 4 Zn–O", "bonds_made": "2 Zn–O"}, "atoms_within_3.5_Å_xyz": "H 0.00 0.00 0.00; O -0.75 -0.09 0.62; O 1.34 -0.40 -1.34; Zn 1.78 -1.63 0.11; Zn -2.18 -1.20 -0.54; Zn -2.04 1.60 0.77; Zn -1.00 -1.53 2.07; In 1.42 1.59 1.77; Zn 0.02 -1.32 -2.56; Zn -1.48 1.30 -2.33; O -2.78 0.47 -1.23; O 1.26 2.80 -0.08; In 1.90 1.82 -1.78; O 1.50 -1.79 2.22; O -1.26 -2.53 -1.64; O -0.72 2.38 2.19", "H's_wavenumbers_cm⁻¹": [3491, 915, 758], "trapped_electrons'_Kohn–Sham_level_eV": {"r²SCAN": 0.15, "HSE06": -0.36, "DD-PBE0": -1.01, "HISS": -0.75, "HSE06, relaxed": -0.45}, "formation_energy_eV": {"r²SCAN": 0.63, "HSE06": 0.44, "DD-PBE0": 0.13, "HISS": 0.23, "HSE06, relaxed": 0.41}, "of_which_the_images'_correction_in_r²SCAN_eV": 0.06, "relaxed_at_+1,_in_r²SCAN_at_the_lower_cutoff": {"over_the_form_given_at_+1_eV": 0.44, "film's_furthest_atom_from_its_first_place_Å": 1.1}}], "level_(+1/−1)_from_the_conduction_edge_eV": {"r²SCAN": 0.79, "HSE06": 0.62, "DD-PBE0": 0.31, "HISS": 0.43, "HSE06, relaxed": 0.6}, "that_level_with_each_form_at_−1_eV": {"searched as H⁻ on metal": {"r²SCAN": 0.88, "HSE06": 0.73, "DD-PBE0": 0.42, "HISS": 0.43, "HSE06, relaxed": 0.71}, "searched as a hydroxyl beside two trapped electrons": {"r²SCAN": 0.79, "HSE06": 0.62, "DD-PBE0": 0.31, "HISS": 0.43, "HSE06, relaxed": 0.6}}, "stable_charge_at_the_conduction_edge,_before_any_hop": {"r²SCAN": "+1", "HSE06": "+1", "DD-PBE0": "+1", "HISS": "+1", "HSE06, relaxed": "+1"}, "those_methods_agree_on_it": true, "notes": ["In the first form at −1, the film doesn't go back once the defect is undone, but in r²SCAN stays 0.52 eV over where it began.", "In the second form at −1, in r²SCAN, the highest filled level lies over the conduction edge or within 0.3 eV of it, so in a larger cell the band may take its electrons.", "In the second form at −1, the film doesn't go back once the defect is undone, but in r²SCAN stays 0.44 eV over where it began."], "note_on_the_runs": "A run of rough relaxations has up to four, with the time of all and the steps of the longest.", "run_times": ["rough r²SCAN relaxations of a search, in our DFT code, 58 runs (150 to 151 atoms): 79 to 1,754 s each on 4 vCPUs (AMD EPYC, Intel Xeon).", "relaxations with a learned potential, and not DFT, 2 runs (151 atoms): 5 s each on one shared H100.", "r²SCAN relaxation and single point, in our DFT code, 6 runs (150 to 151 atoms): 132 to 320 s each on 8 vCPUs (AMD EPYC, Intel Xeon).", "single points in HSE06, DD-PBE0, HISS, with the search for lower states, in our DFT code, 2 runs (151 atoms): 41 to 61 s each on one H100.", "HSE06 relaxation and single point, in our DFT code, 2 runs (151 atoms): 21 to 26 s each on one H100.", "r²SCAN force constants by finite differences, in our DFT code, 3 runs (151 atoms): 306 to 475 s each on 8 vCPUs (AMD EPYC, Intel Xeon).", "the molecule H₂ in each method, in our DFT code (2 atoms): 64 s on one H200.", "single points in HSE06, DD-PBE0, HISS, with the search for lower states, in our DFT code (151 atoms): 1,256 s on 16 vCPUs (Intel Xeon).", "HSE06 relaxation and single point, in our DFT code (151 atoms): 346 s on 16 vCPUs (AMD EPYC).", "rough r²SCAN relaxations of a search, in our DFT code (150 atoms): 9 s on one H200.", "r²SCAN relaxation and single point, in our DFT code (150 atoms): 10 s on one H200.", "single points in HSE06, DD-PBE0, HISS, with the search for lower states, in our DFT code (150 atoms): 34 s on one H200.", "HSE06 relaxation and single point, in our DFT code (150 atoms): 20 s on one H200.", "single points in r²SCAN, HSE06, DD-PBE0, HISS, with the search for lower states, in our DFT code (150 atoms): 89 s on one H200.", "single points in HSE06, with the search for lower states, in our DFT code (150 atoms): 38 s on one H200."]}